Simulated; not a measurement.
{"formula": "Bi4Ti3O12", "space_group": "Pc", "property": "surface energy and band edges", "of": {"face": "(1 0 0)", "terminations": ["O, with Bi at 0.22 Å beneath it as cut", "O, with Ti at 0.32 Å beneath it as cut"]}, "method": {"name": "r²SCAN on a slab", "program": "dft"}, "notes": ["The cut breaks 6.8 Bi–O (2.61 Å) and 6.8 Ti–O (1.99 Å) bonds per nm², besides 13.5 Bi–O (2.74 to 2.78 Å) contacts, for the two new faces together.", "The slab's two sides differ, so its energy and stress are their means, and any pair of numbers is in the order of the terminations.", "The slab is bare and stoichiometric. A learned potential (PET-OMat) chose its cut.", "The values leave out spin–orbit coupling.", "The remaining notes are on the crystal's structure and ground state.", "With spin–orbit coupling a gap in r²SCAN is usually too narrow, so it needn't be nearer the real one than the gap without."], "caution": "Some of these results are doubtful; see the notes after them.", "values": {"mean_surface_energy_J_per_m2": null, "ionisation_energy_eV": null, "electron_affinity_eV": null}, "structure": {"cell": {"a": 16.789, "b": 5.41, "c": 5.464, "beta": 99.33}, "sites": [["Bi", "2a", 0, 0.227, 0], ["Bi", "2a", 0.154, 0.2712, 0.5815], ["Bi", "2a", 0.4459, 0.2464, 0.7437], ["Bi", "2a", 0.7114, 0.25, 0.8803], ["Ti", "2a", 0.3225, 0.2508, 0.2317], ["Ti", "2a", 0.5814, 0.2524, 0.3573], ["Ti", "2a", 0.8346, 0.252, 0.49], ["O", "2a", 0.0782, 0.4896, 0.8176], ["O", "2a", 0.0784, 0.01, 0.3177], ["O", "2a", 0.2183, 0.3041, 0.1861], ["O", "2a", 0.3347, 0.0352, 0.5378], ["O", "2a", 0.3584, 0.4838, 1.0006], ["O", "2a", 0.4656, 0.1856, 0.348], ["O", "2a", 0.5661, 0.4633, 0.6677], ["O", "2a", 0.6004, 0.0267, 0.1244], ["O", "2a", 0.6983, 0.3229, 0.4671], ["O", "2a", 0.8001, 0.0282, 0.2177], ["O", "2a", 0.8276, 0.4515, 0.8026], ["O", "2a", 0.9397, 0.191, 0.5527]], "relaxed_in": "r²SCAN", "starting_structure": "a calculated one from the Materials Project", "slab": {"atoms": 76, "thickness_A": 33.1, "surface_cell": {"a": 5.41, "b": 5.46, "gamma": 90.0}}}, "ground_state": {"method": "r²SCAN", "program": "dft", "energy_above_hull_meV_per_atom": 0, "magnetic_order": "none"}, "notes_on_the_results": {"notes": ["As cut, the slab has an electric field inside, from a polar cut or from charge that passes between its sides, and it wasn't relaxed. Another termination of this face needn't have one. Such a field tilts a slab's levels, and makes its energy depend on its thickness. So its figures are unreliable, and none is given as a value.", "The remaining notes are on the crystal's structure and ground state.", "The ground state's band edges weren't searched for again with spin–orbit coupling, so its gap with that may be too wide.", "Without spin–orbit coupling, a wide gap in r²SCAN of an oxide of Bi is typically within about 10% of the measured edge of absorption."], "on_the_method": {"known_error": "None applies, since it gives no value."}}, "run_times": {"this_property": ["The learned potential PET-OMat, first guess at the structure, which DFT may not use (38 atoms): 11 s on 4 vCPUs (Intel Xeon).", "The learned potential PET-OMat, screening and relaxations of candidate slabs, 7 runs: from 9 s (at most 128 atoms) to 9.6 min (at most 128 atoms, 12 faces) on 16 vCPUs (AMD EPYC), summing to 28 min.", "r²SCAN single point, 26 runs: from 18 s (76 atoms, 3 k-points, cell with vacuum) to 8.8 min (38 atoms, 520 k-points) on 16 vCPUs, summing to 69 min.", "r²SCAN single point (38 atoms, 27 k-points): 52 s on 4 vCPUs (AMD EPYC).", "r²SCAN single point, 4 runs (cell with vacuum): from 11 min (190 atoms, 32 k-points) to 15 min (228 atoms, 24 k-points) on 32 vCPUs (AMD EPYC), summing to 52 min.", "r²SCAN relaxation in a fixed cell, 6 runs (3 k-points, cell with vacuum): from 53 s (76 atoms, 10 steps) to 6.4 min (228 atoms, 10 steps) on 16 vCPUs (AMD EPYC), summing to 14 min.", "r²SCAN single point with band energies, 4 runs: from 23 s (38 atoms, 30 k-points, bands at 1 k-point) to 7.4 min (228 atoms, 3 k-points, bands at 11 k-points, cell with vacuum) on 16 vCPUs (AMD EPYC), summing to 15 min.", "r²SCAN single point with band energies (38 atoms, 18 k-points, bands at 1 k-point): 35 s on 4 vCPUs (AMD EPYC).", "HSE06 single point with band energies (38 atoms, 30 k-points, bands at 4 k-points): 99 s on 32 vCPUs (AMD EPYC).", "HSE06 single point, 2 runs (76 atoms, 3 k-points, cell with vacuum): 26 to 28 min each on 16 vCPUs (AMD EPYC).", "Together these used 77 vCPU-hours.", "These runs were for 10 cuts of its faces together."]}}